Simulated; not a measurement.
{"property": "binding of a point defect to a dislocation", "host": "Si", "host_structure": "diamond-cubic", "dislocation": "90° Shockley partial", "burgers_vector": "1/6⟨112⟩, 2.22 Å long", "line": "⟨110⟩", "glide_plane": "{111}", "form": "glide set, with the single-period reconstruction, which in r²SCAN lies 0.06 eV/Å above the lowest form found", "defect": "interstitial Mg", "series": ["Interstitials at the 90° Shockley partial (single period) in Si, by defect", "Interstitial Mg at the dislocations of Si, by dislocation", "Interstitial Mg at the 90° Shockley partial (single period) in diamond-cubic elements, by host"], "definition": "The defect's energy in the perfect crystal less that at its best place found at the core, each over the same cell without it, so that a positive value means attraction. The defect is defined by the atoms added and removed, and may take any shape. The main value has the Fermi level at the middle of each method's own gap, and on each side the charge that HSE06 makes stable there, among those found. The cores' own bands keep their filling.", "cell": "A periodic cell of 576 atoms, 15.4 Å long along the line, has two straight dislocations of opposite sign, joined by a ribbon of intrinsic stacking fault. Each lies 19 Å from the nearest other, and the cell was strained to cancel its mean stress, except along the line. One dislocation takes the defect.", "method": "Plane-wave PAW DFT in our DFT code, at 0 K, with no vibrations or spin–orbit coupling. Every run has a cutoff of 330 eV (the middle of its fade, and below the program's default for many elements) and Gaussian smearing of 0.01 eV. r²SCAN relaxed the structures, at its own lattice. The values in HSE06 and a dielectric-dependent r²SCAN hybrid (8.5% exact exchange, which is 1/ε∞ in r²SCAN) are single points on those. Each supercell's energy follows our DFT code's search for lower electronic states, magnetic ones included. The reference is a perfect supercell of 576 atoms with the same length along the line. Forces are under 0.02 eV/Å, at the k-point (¼, ¼, ¼). Charged cells have Kumagai and Oba's correction, with r²SCAN's static permittivity (a mean of 11.7), and the two cells are aligned by the potential at the atoms farthest from the cores. A charge counts only where our own test finds its carriers bound to the defect, and not spread through the cell or along a core. A carrier that only a hybrid's own relaxation would trap is missed.", "search": "At the core the learned potential PET-MAD made 96 relaxations, from unlike hollows and other places and from random leaps. At each charge of the main search another learned potential relaxed 76 starts. In 160 more in all, the interstitial had changed places with a near atom. DFT relaxed 21 structures: the lowest of those, and at other charges its own lowest. The perfect crystal was searched likewise, with 3 in DFT.", "known_errors": "This kind of calculation missed its small check against measurements. In Si, r²SCAN binds neutral O 44% and neutral B 90% more strongly than measured, and neutral Au 53% more weakly, though measurements average over sites. A weaker check of sites, mostly against images of nitride alloys, passed with 9 of 10: in eight cases in GaN, AlN and diamond (four from one experiment) r²SCAN puts the solute on the observed side of the core, as its size alone would, and in GaN it picks the dislocation that gathers more Al, but not the one that gathers more Mg. Binding energies in other hosts, and the charge levels, are unchecked. In 15 repeats, a cell with 1.8 times the atoms changed r²SCAN's binding by 0.025 eV (3%) on average, and by up to 0.08 eV (20%) for a charged dopant in GaAs. In 5, a longer line changed it by 0.016 eV (1%) on average. In 29 random cases, two searches from different seeds, one twice as wide and neither with exchanges of atoms, gave main values within 0.05 eV in 25. For a vacancy and an interstitial in SiC they differed by 0.6 and 0.7 eV (19 and 66%). In 6 cases the energy at some charge differed by over 0.1 eV, so the other charges and the levels are less sure. On 67 bindings in 14 semiconductors, r²SCAN in VASP differed by 0.024 eV (2%) on average, and at most by 0.18 eV (43%), for Cu in InP. That leaves out five in which VASP ended in another spin state, and those in which it gave no value. In 58 tests of r²SCAN, PBEsol and RPBE on small cells, these settings gave forces within 0.5% of those at 600 eV with the default cores.", "doubts": ["Some of these results are doubtful; see the notes after them."], "charge": {"at_the_core": 1, "in_the_perfect_crystal": 2}, "binding_energy_eV": {"r²SCAN": 0.91, "HSE06": 0.83, "dielectric-dependent r²SCAN hybrid": 0.85}, "agreement": "All find attraction. They span 0.08 eV, or 9% of their mean size.", "by_charge": {"+2": {"r²SCAN at the core": "12 Si at 2.67–3.33 Å, 0.0 μB", "r²SCAN in the perfect crystal": "10 Si at 2.50–2.78 Å, 0.0 μB", "binding_eV": {"r²SCAN": 0.73, "HSE06": 0.7}}, "+1": {"r²SCAN at the core": "11 Si at 2.67–3.33 Å, 1.0 μB", "r²SCAN in the perfect crystal": "10 Si at 2.50–2.78 Å, 0.9 μB", "binding_eV": {"r²SCAN": 1.1, "HSE06": 1.18}}, "0": {"r²SCAN at the core": "11 Si at 2.68–3.34 Å, 0.0 μB", "r²SCAN in the perfect crystal": "leaves electrons in a band"}, "−2": {"r²SCAN at the core": "leaves electrons in a band", "r²SCAN in the perfect crystal": "not calculated"}}, "charge_levels": {"about": "Transitions between the charges that count, in eV above the perfect crystal's valence edge, so with no shallow, hydrogen-like ones. HSE06 has only the charges that r²SCAN makes stable in or near its gap, at the core or in the crystal. The core's are given only within the window in which the clean core stays neutral, as judged by the clean array's bands and by opening a bond to trap two carriers.", "r²SCAN": {"crystal's_gap": 0.77, "in_the_perfect_crystal": {"+2/+1": 0.58}, "window": [0.08, 0.59], "at_the_core": {"+2/+1": 0.21, "+1/0": 0.5}, "binding_eV_with_the_Fermi_level_at_the_window's_ends": [0.73, 1.2]}, "HSE06": {"crystal's_gap": 1.15, "in_the_perfect_crystal": {"+2/+1": 0.92}, "window": [0.1, 0.98], "at_the_core": {"+2/+1": 0.44, "+1/0": 0.77}, "binding_eV_with_the_Fermi_level_at_the_window's_ends": [0.7, 1.39]}}, "by_place": {"about": "r²SCAN's binding at each unlike place that it relaxed, with the charge +2 there and in the perfect crystal.", "columns": ["x from the core's middle (Å)", "y", "the clean site's volume (% over the crystal's)", "nearest atoms", "binding (eV)"], "rows": [[3.0, 1.3, 0.9, "12 Si at 2.67–3.33 Å", 0.73], [3.6, -1.4, -0.8, "9 Si at 2.52–3.08 Å", 0.48], [-0.3, 1.7, 3.9, "10 Si at 2.56–3.17 Å", 0.45], [3.6, -1.5, -1.0, "11 Si at 2.53–3.05 Å", 0.32], [3.2, 1.6, 2.3, "11 Si at 2.52–3.10 Å", 0.3], [-0.5, 4.3, 4.8, "10 Si at 2.53–2.90 Å", 0.14]]}, "structures_in_r²SCAN": {"about": "Of the main states. Atoms are given in Å from the guest, with z along the line, and at the core y normal to {111}. The crystal's nearest neighbours are 2.36 Å apart. An interstitial's clean site is the six nearest atoms of the clean cell. A Löwdin charge depends on its basis, and suits only a comparison of the two places.", "clean_core": {"period_ang": 3.85, "in_7.70_ang_of_line": {"rings_of_3_4_5_or_7_atoms": {"5": 2, "7": 6}, "atoms_without_their_four_usual_neighbours": {}}, "shortest_and_longest_bonds_ang": {"Si–Si": [2.31, 2.45]}, "least_and_greatest_bond_angle_deg": [97, 134]}, "at_the_core": {"ang_from_the_core's_middle": 3.2, "side": "away from the extra half-plane (stretched)", "clean_site's_Voronoi_volume_percent_over_the_crystal's": 0.9, "electron's_potential_energy_at_the_clean_site_over_the_far_atoms'_eV": -0.11, "nearest_atoms": "11 Si at 2.67–3.33 Å", "host_atoms_that_moved_over_0.3_bonds": 2, "Lowdin_charge_e": 1.44, "moment_added_to_the_cell_muB": 1.0, "guest's_Hirshfeld_moment_muB": 0.12, "charge_correction_eV": 0.07, "atoms": ["Mg 0.00 0.00 0.00", "Si 2.53 -0.84 0.14", "Si -2.09 -0.81 -1.55", "Si -1.45 1.54 -1.76", "Si 2.24 1.58 0.15", "Si -0.84 -0.84 2.50", "Si -1.99 -1.80 0.68", "Si -1.17 1.52 2.14", "Si 1.55 -1.74 -1.94", "Si 0.97 2.26 -1.79", "Si 1.47 -1.58 2.17", "Si 1.07 2.36 2.09", "Si -2.49 2.29 0.22", "Si -0.63 -1.77 -3.08"]}, "in_the_perfect_crystal": {"nearest_atoms": "10 Si at 2.50–2.78 Å", "host_atoms_that_moved_over_0.3_bonds": 0, "Lowdin_charge_e": 1.61, "moment_added_to_the_cell_muB": 0.0, "charge_correction_eV": 0.27, "atoms": ["Mg 0.00 0.00 0.00", "Si 1.18 -0.84 2.04", "Si 1.18 -0.84 -2.04", "Si 0.00 2.50 0.00", "Si -2.36 -0.84 0.00", "Si -2.27 1.60 0.00", "Si -1.13 -1.61 1.96", "Si 1.14 1.60 1.96", "Si 1.14 1.60 -1.96", "Si -1.13 -1.61 -1.96", "Si 2.27 -1.61 0.00"]}}, "notes_on_the_results": {"doubts": ["With the guest taken out again, the dislocation relaxed up to 0.42 eV below the clean cell in r²SCAN. In every method such a fall is taken off the binding of each state whose core has changed in that way, which for the main one is 0.42 eV in r²SCAN, 0.43 eV in HSE06 and 0.43 eV in the dielectric-dependent r²SCAN hybrid. A state that is only about halfway there is unsure by the whole fall, and a level includes any difference between its two charges' falls."]}, "run_times": ["r²SCAN relaxation of the host alone in the dipole's cell, with a search for lower electronic states, in our DFT code (576 atoms): 340 s on 32 vCPUs (AMD EPYC).", "a search of a defect's sites and shapes, with the learned potential PET-MAD, 2 runs (576 atoms): 344 to 359 s each on 16 vCPUs (AMD EPYC, Intel Xeon).", "r²SCAN relaxation of the defect in the dipole's cell, with a search for lower electronic states, in our DFT code, 21 runs (577 atoms): 27 to 55 s each on one H100.", "relaxations with a learned potential, and not DFT, 12 runs (577 atoms): 4 to 14 s each on one shared H100.", "r²SCAN relaxation of the host after the guest has left, in the dipole's cell, with a search for lower electronic states, in our DFT code, 3 runs (576 atoms): 25 to 26 s each on one H100.", "HSE06 single point of the defect in the dipole's cell, with a search for lower electronic states, in our DFT code, 3 runs (577 atoms): 51 to 55 s each on one H100.", "HSE06 single point of the host alone in the dipole's cell, with a search for lower electronic states, in our DFT code (576 atoms): 47 s on one H200.", "HSE06 single point of the host after the guest has left, in the dipole's cell, with a search for lower electronic states, in our DFT code (576 atoms): 46 s on one H100.", "r²SCAN relaxation of carriers that the clean core traps, in the dipole's cell, with a search for lower electronic states, in our DFT code, 2 runs (576 atoms): 328 to 1,663 s each on 32 vCPUs (AMD EPYC).", "dielectric-dependent r²SCAN hybrid single point of the defect in the dipole's cell, with a search for lower electronic states, in our DFT code (577 atoms): 69 s on one H100.", "dielectric-dependent r²SCAN hybrid single point of the host alone in the dipole's cell, with a search for lower electronic states, in our DFT code (576 atoms): 59 s on one H200.", "dielectric-dependent r²SCAN hybrid single point of the host after the guest has left, in the dipole's cell, with a search for lower electronic states, in our DFT code (576 atoms): 60 s on one H100.", "r²SCAN relaxation of the host alone in the perfect supercell, with a search for lower electronic states, in our DFT code (576 atoms): 321 s on 32 vCPUs (AMD EPYC).", "r²SCAN relaxation of the defect in the perfect supercell, with a search for lower electronic states, in our DFT code, 3 runs (577 atoms): 1,084 to 1,116 s each on 32 vCPUs (Intel Xeon).", "HSE06 single point of the defect in the perfect supercell, with a search for lower electronic states, in our DFT code, 2 runs (577 atoms): 45 to 48 s each on one H200.", "HSE06 single point of the host alone in the perfect supercell, with a search for lower electronic states, in our DFT code (576 atoms): 47 s on one H100.", "dielectric-dependent r²SCAN hybrid single point of the defect in the perfect supercell, with a search for lower electronic states, in our DFT code (577 atoms): 62 s on one H200.", "dielectric-dependent r²SCAN hybrid single point of the host alone in the perfect supercell, with a search for lower electronic states, in our DFT code (576 atoms): 56 s on one H200."]}